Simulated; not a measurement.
{"formula": "KAg2RhF6", "space_group": "R-3", "property": "band gap", "method": {"name": "HSE06, without phonons or spin–orbit coupling, but for the values that name the coupling", "program": "dft", "known_error": "In our tests on 13 compounds of Ru, Rh or Os without moments, to which it gave under 2.3 eV, HSE06's gap was always wider than the measured one, by 0.35 eV on average."}, "notes": ["If this gap lies between the filled and the empty d levels of Rh, excitations within that shell can absorb light far below it.", "Coordinates of k are in the reciprocal axes of the conventional cell."], "structure": {"cell": {"a": 6.153, "c": 14.189}, "sites": [["K", "3a", 0, 0, 0], ["Ag", "6c", 0, 0, 0.2678], ["Rh", "3b", 0, 0, 0.5], ["F", "18f", 0.0061, 0.267, 0.5804]], "relaxed_in": "r²SCAN", "starting_structure": "a calculated one from the Alexandria database"}, "values": {"band_gap_eV": 3.79, "gap_type": "indirect", "valence_top_at": "zone-boundary point k = (0, 0.5, 1)", "conduction_bottom_at": "Γ", "least_direct_gap_eV": 4.02, "least_direct_gap_at": "Γ", "band_gap_with_spin_orbit_eV": 3.74}, "ground_state": {"method": "r²SCAN", "program": "dft", "energy_above_hull_meV_per_atom": 31, "band_gap_eV": 2.11, "magnetic_order": "none"}, "notes_on_the_results": {"notes": ["The gap with spin–orbit coupling is HSE06's, less the 0.05 eV that the coupling takes from the gap in r²SCAN on this structure."]}, "run_times": {"this_property": ["HSE06 single point with band energies (10 atoms, 4×4×4 k-mesh, bands at 1 k-point): 12 s on 16 vCPUs (Intel Xeon).", "r²SCAN+SOC single point with band energies (10 atoms, 4×4×4 k-mesh, with a search for the band edges over many further k-points): 4 s on 16 vCPUs (AMD EPYC).", "Together these used 4.3 vCPU-minutes.", "Of these, the runs added for a study of the band edges with spin–orbit coupling (methods run: r²SCAN+SOC) used 64 vCPU-seconds.", "A calculation may also rest on runs that weren't added for it."]}}